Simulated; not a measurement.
{"formula": "MoNi4Cu2", "space_group": "Cmmm", "property": "electric field gradients and quadrupole couplings", "method": {"name": "r²SCAN", "program": "our DFT code", "known_error": "In our tests on 74 crystals, none a known magnet or with a U, 83 quadrupole couplings lay typically 10% from the measured ones, but small ones can be far off, and in four salts with nearly degenerate d orbitals Fe's Mössbauer splittings were mostly 1.6 to 3 times too large."}, "notes": ["The gradients are for atoms at rest. Vzz is the tensor's principal value of largest size. A coupling is the size of eQVzz/h, for the isotope's tabulated quadrupole moment Q (Stone, IAEA, INDC(NDS)-0833, 2021). A site's number counts its element's sites in the structure's order.", "The gradients are those of the magnetic state, whose order, uneven filling of the orbitals or slight distortion can give a site a gradient or an asymmetry that the structure's symmetry forbids. Where it makes a site's atoms differ, the largest is given. An NQR line leaves out the hyperfine field of that order, which would split it."], "caution": "Some of these results are doubtful; see the notes after them.", "structure": {"cell": {"a": 3.792, "b": 17.008, "c": 2.498}, "sites": [["Mo", "2a", 0, 0, 0], ["Ni", "4i", 0, 0.1468, 0], ["Ni", "4j", 0, 0.4274, 0.5], ["Cu", "4j", 0, 0.2891, 0.5]], "relaxed_in": "r²SCAN", "starting_structure": "a calculated one from the Alexandria database"}, "values": {"sites": {"Mo": {"Vzz_1e21_V_per_m2": -5.22, "asymmetry": 0.65, "isotope": "95Mo", "quadrupole_coupling_size_MHz": 2.78, "highest_NQR_line_MHz": 0.779}, "Ni1": {"Vzz_1e21_V_per_m2": 3.1, "asymmetry": 0.62, "isotope": "61Ni", "quadrupole_coupling_size_MHz": 12.1, "highest_NQR_line_MHz": 6.44}, "Ni2": {"Vzz_1e21_V_per_m2": 2.23, "asymmetry": 0.0, "isotope": "61Ni", "quadrupole_coupling_size_MHz": 8.73, "highest_NQR_line_MHz": 4.37}, "Cu": {"Vzz_1e21_V_per_m2": 1.43, "asymmetry": 0.15, "Vzz_axis": "along c (towards a neighbouring Cu)", "isotope": "63Cu", "quadrupole_coupling_size_MHz": 7.61, "highest_NQR_line_MHz": 3.82}}}, "ground_state": {"method": "r²SCAN", "program": "our DFT code", "energy_above_hull_meV_per_atom": 102, "magnetic_order": "ferromagnetic", "kind_of_order_is_decided_in_this_method": false}, "notes_on_the_results": {"notes": ["By Löwdin's projections, Cu's d orbitals hold 9.77 electrons, and dxy + dx²−y² − (dxz + dyz)/2 − dz² is −0.02, with z along the axis of Vzz. These counts move charge from anions to cations, so they compare only between sites with like neighbours, and to about 0.03 electron. A positive imbalance makes Vzz more positive, but uneven p orbitals, which aren't counted, often outweigh it.", "The gradient at Ni1 and Ni2 is less sure than the known error says. In our repeats of gradients over 0.3 × 10²¹ V/m² that passed our other checks, our DFT code's and VASP's sizes differed by over a quarter at 17 of 48 sites of Ni and 12 of 44 of Ir, against 4% of all others.", "At Mo, Ni1 and Ni2, a coarser mesh of k-points may change the gradient by up to a quarter, or by 0.04 × 10²¹ V/m² where it is small.", "The remaining notes are on the crystal's structure and ground state.", "The magnetic order is undecided, since the lowest states are too close to rank with confidence. DFT often gives a metal weak moments that the real one lacks, so this one's may not be real."]}, "run_times": {"this_property": ["Our DFT code, r²SCAN single point with electric field gradients, 2 runs (7 atoms, spin-polarised): 83 s (2,448 k-points) and 2.4 min (5,184 k-points) on 16 vCPUs.", "Our DFT code, r²SCAN single point (7 atoms, 1,120 k-points, spin-polarised): 78 s on 16 vCPUs (AMD EPYC).", "Together these used 81 vCPU-minutes."]}}